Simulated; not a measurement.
{"formula": "Ti2FeNi9", "space_group": "P4/mmm", "property": "relaxed structure and formation energy", "method": {"name": "r²SCAN", "program": "dft", "known_error": "On magnetic metals in our tests, it missed measured formation enthalpies by 0.08 eV per atom and volumes by 2% on average. Its competing phases and elements may have used any of our builds. Put on one zero, their energies agreed within 0.13 meV per atom in nine of ten, but about one magnetic run in fifty ended in another state."}, "notes": ["A learned potential took the relaxation's first steps, and DFT finished it. No distortion of lower symmetry was looked for, except any that an order of spins or orbitals brings, so the crystal may be unstable against one.", "The hull is built from a list of measured and predicted phases of these elements, in the same method. Most of those were relaxed by a learned potential and then loosely by DFT, which in a few left the potential's cell as it was.", "In our tests the cohesive energies of 22 transition metals missed by 0.4 eV per atom on average, and a compound carries its elements' errors in proportion.", "The states at the Fermi level are averaged over about 0.1 eV.", "A label such as Ni1 counts that element's sites, in the structure's order.", "The formation energy is relative to ω-Ti (lower in r²SCAN than its usual form), ferromagnetic bcc Fe and ferromagnetic fcc Ni.", "Our list of phases has no other structure of this formula, so none was compared.", "r²SCAN puts the magnetic metals Cr, Fe and Co too low in energy beside many of their compounds, so one that has been made can seem unstable, most of all where that element is among its competing phases. In our tests, the formation energies of CoSb, Co₂P, Zr₂Co, HfCo₂, FeGe, FeSi and Cr₃Si lay about 0.1 to 0.2 eV per atom above measured ones, but those of Pt's alloys with Cr or Fe (CrPt₃, FePt, FePt₃ and Fe₃Pt) lay about as far below.", "r²SCAN can give a metal moments that are too large, or that the real one lacks, and can choose the wrong order."], "caution": "Some of these results are doubtful; see the notes after them.", "structure": {"cell": {"a": 3.555, "c": 10.653}, "sites": [["Ti", "2g", 0, 0, 0.3305], ["Fe", "1a", 0, 0, 0], ["Ni", "1c", 0.5, 0.5, 0], ["Ni", "2e", 0, 0.5, 0.5], ["Ni", "2h", 0.5, 0.5, 0.3322], ["Ni", "4i", 0, 0.5, 0.1625]], "relaxed_in": "r²SCAN", "before_relaxation": {"source": "a calculated one from the Alexandria database", "space_group": "P4/mmm", "cell": {"a": 3.588, "c": 10.77}, "sites": [["Ti", "2g", 0, 0, 0.3302], ["Fe", "1a", 0, 0, 0], ["Ni", "1c", 0.5, 0.5, 0], ["Ni", "2e", 0, 0.5, 0.5], ["Ni", "2h", 0.5, 0.5, 0.3325], ["Ni", "4i", 0, 0.5, 0.1629]]}}, "values": {"formation_energy_eV_per_atom": -0.331, "energy_above_hull_meV_per_atom": 22, "cohesive_energy_eV_per_atom": 4.99, "band_gap_eV": 0.0, "states_at_fermi_level_per_eV_per_atom": 0.35, "unenhanced_sommerfeld_coefficient_mJ_per_K2_per_mol_of_atoms": 0.83, "density_g_per_cm3": 8.38, "volume_Å3_per_atom": 11.22, "magnetic_order": "ferromagnetic", "kind_of_order_is_decided_in_this_method": false, "net_moment_μB_per_formula_unit": 5.41, "dimensions_of_bonding": 3, "is_polar": false, "nearest_neighbours_Å": {"Fe–Ni": 2.48, "Ni–Ni": 2.48, "Ti–Ni": 2.51}, "neighbours": {"Ti": "12 Ni (4 at 2.51, 4 at 2.52 and 4 at 2.53 Å) [cuboctahedron]", "Fe": "12 Ni (8 at 2.48 and 4 at 2.51 Å) [cuboctahedron]", "Ni1": "8 Ni at 2.48 Å and 4 Fe at 2.51 Å [cuboctahedron]", "Ni2": "8 Ni (4 at 2.51 and 4 at 2.52 Å) and 4 Ti at 2.53 Å [cuboctahedron]", "Ni3": "4 Ti at 2.51 Å and 8 Ni (4 at 2.52 and 4 at 2.54 Å) [cuboctahedron]", "Ni4": "2 Fe at 2.48 Å, 8 Ni (2 at 2.48, 4 at 2.51 and 2 at 2.54 Å) and 2 Ti at 2.52 Å [cuboctahedron]"}, "shortest_distances_of_other_pairs_Å": {"Ti–Fe": 3.52, "Ti–Ti": 3.55, "Fe–Fe": 3.55}, "lowest_mixture_of_other_formulas": [{"formula": "TiNi3", "space_group": "P6_3/mmc", "share_of_atoms": 0.667, "formation_energy_eV_per_atom": -0.465, "structure_is_from": "the Materials Project"}, {"formula": "FeNi3", "space_group": "Pm-3m", "share_of_atoms": 0.333, "formation_energy_eV_per_atom": -0.13, "structure_is_from": "the Materials Project"}], "energy_above_that_mixture_meV_per_atom": 22}, "notes_on_the_results": {"notes": ["The relaxed crystal is itself among the listed phases, one from Alexandria.", "The magnetic order is undecided, since the lowest states are too close to rank with confidence."]}, "run_times": {"relaxation_and_ground_state": ["The learned potential PET-OMat, first guess at the structure, which DFT may not use (12 atoms): 8 s on 4 vCPUs (Intel Xeon).", "r²SCAN single point, 7 runs (12 atoms): from 16 s (324 k-points, light settings) to 29 s (400 k-points, spin-polarised, light settings) on 4 vCPUs (AMD EPYC), summing to 2.8 min.", "r²SCAN single point, 10 runs (spin-polarised): from 12 s (24 atoms, 192 k-points, light settings) to 2.1 min (48 atoms, 96 k-points, light settings) on 16 vCPUs, summing to 6.0 min.", "r²SCAN relaxation (12 atoms, 288 k-points, spin-polarised, 6 steps): 17 s on 16 vCPUs (AMD EPYC).", "r²SCAN single point with band energies (12 atoms, 784 k-points, bands at 164 k-points, spin-polarised): 23 s on 16 vCPUs (AMD EPYC).", "Together these used 2.0 vCPU-hours."]}}